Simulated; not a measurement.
{"formula": "BaAg2SnTeS3", "space_group": "P1", "property": "surface energy and band edges", "of": {"face": "(1 0 -1)", "terminations": ["half a plane of Ba, with S at 0.81 Å beneath it as cut", "half a plane of Ba, with S at 0.66 Å beneath it as cut"]}, "method": {"name": "r²SCAN+rVV10 on a slab", "program": "dft"}, "notes": ["The cut leaves half of one plane on each side, and a face that ends in a whole plane can have very different values.", "The cut breaks 7.6 Ba–S (3.28 to 3.63 Å), 2.5 Ag–S (2.69 Å) and 2.5 Ba–Te (3.49 to 3.50 Å) bonds per nm², besides 2.5 Ag–S (3.09 Å) contacts, for the two new faces together.", "The slab's two sides differ, so its energy and stress are their means, and any pair of numbers is in the order of the terminations.", "The slab is bare and stoichiometric. A learned potential (PET-OMat) chose its cut.", "The values leave out spin–orbit coupling.", "The remaining notes are on the crystal's structure and ground state.", "r²SCAN+rVV10 puts Cu's and Ag's filled d levels too high, so such a compound's gap is typically 0.6 to 1.1 eV too narrow, and can close."], "caution": "Some of these results are doubtful; see the notes after them.", "structure": {"cell": {"a": 6.389, "b": 6.461, "c": 6.669, "alpha": 112.55, "beta": 114.4, "gamma": 99.25}, "sites": [["Ag", "1a", 0, 0, 0], ["Ag", "1a", 0.3959, 0.3337, 0.018], ["Ba", "1a", 0.2113, 0.6538, 0.5408], ["Sn", "1a", 0.661, 0.1116, 0.4729], ["Te", "1a", 0.0372, 0.5102, 0.9189], ["S", "1a", 0.2908, 0.143, 0.4709], ["S", "1a", 0.6545, 0.1035, 0.1055], ["S", "1a", 0.7195, 0.7677, 0.5132]], "relaxed_in": "r²SCAN+rVV10", "starting_structure": "a calculated one from the Open Quantum Materials Database", "slab": {"atoms": 64, "thickness_A": 21.7, "surface_cell": {"a": 6.46, "b": 12.22, "gamma": 93.3}}}, "values": {"mean_surface_energy_J_per_m2": null, "ionisation_energy_eV": null, "electron_affinity_eV": null}, "ground_state": {"method": "r²SCAN+rVV10", "program": "dft", "energy_above_hull_meV_per_atom": 56, "magnetic_order": "none"}, "notes_on_the_results": {"notes": ["As cut, the slab has an electric field inside, from a polar cut or from charge that passes between its sides, and it wasn't relaxed. Another termination of this face needn't have one. Such a field tilts a slab's levels, and makes its energy depend on its thickness. So its figures are unreliable, and none is given as a value."], "on_the_method": {"known_error": "None applies, since it gives no value."}}, "run_times": {"this_property": ["The learned potential PET-OMat, first guess at the structure, which DFT may not use (8 atoms): 10 s on 4 vCPUs (Intel Xeon).", "The learned potential PET-OMat, screening and relaxations of candidate slabs, 6 runs (at most 128 atoms): from 60 s (1 face) to 3.1 min (13 faces) on 16 vCPUs, summing to 9.3 min.", "r²SCAN+rVV10 single point, 19 runs: from 9 s (8 atoms, 160 k-points) to 5.6 min (80 atoms, 45 k-points, cell with vacuum) on 16 vCPUs, summing to 23 min.", "r²SCAN+rVV10 relaxation in a fixed cell (32 atoms, 12 k-points, cell with vacuum, 7 steps): 46 s on 16 vCPUs (AMD EPYC).", "r²SCAN+rVV10 single point with band energies, 2 runs (8 atoms, bands at 1 k-point): 9 s (80 k-points) and 11 s (100 k-points) on 4 vCPUs (AMD EPYC).", "HSE06 single point with band energies (8 atoms, 80 k-points, bands at 2 k-points): 38 s on 16 vCPUs (AMD EPYC).", "Together these used 9.0 vCPU-hours.", "These runs were for 7 cuts of its faces together."]}}